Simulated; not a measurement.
{"property": "adsorption energy", "adsorbate": "InEt3", "adsorbate_name": "triethylindium", "adsorbate_formula": "C6H15In", "surface": "α-cristobalite SiO₂(101) with 4.9 single silanols per nm²", "series": ["Adsorption of compounds of In on α-cristobalite SiO₂(101) with 4.9 single silanols per nm², changing the ligands", "Adsorption of the compounds MEt3 on α-cristobalite SiO₂(101) with 4.9 single silanols per nm², changing the central atom M", "Adsorption of InEt3 on hydroxylated crystalline oxides, changing the oxide", "Adsorption of InEt3 on the metals, nitrides and oxides that meet in selective deposition, changing the surface"], "definition": "The energy of the slab with one adsorbate, less those of the relaxed clean slab and the free adsorbate, so that a negative one means binding. It has no zero-point, thermal or spin–orbit term.", "method": "Plane-wave PAW DFT, with a dipole correction and Gaussian smearing of 0.01 eV, extrapolated to none. r²SCAN+rVV10 relaxed the slabs at a cutoff of 570 eV with the Γ point. rev-vdW-DF2, RPBE-D3, HSE06-D3 and ωB97M-V are self-consistent single points on those structures, at 510 eV (570 for ωB97M-V). D3 is the dftd3 library's, with zero damping for RPBE and Becke–Johnson damping for HSE06. The free adsorbate is in a box, at Γ, relaxed from a conformer that the learned potential OrbMol chose. The DFT code's cutoffs are the middle of a smooth edge, and its single points have its search for lower electronic states. The slab's runs have no spin, and that with the adsorbate was tested for a magnetic state.", "slab": "The slab was cut from the bulk crystal, with two sheets of tetrahedra. Its lowest layers are held at the bulk's places, and their cut bonds are capped with H. Its top was annealed with the learned potential PET-MAD-S 1.6, and r²SCAN+rVV10 then chose among several forms. Its cell has 64 O, 32 Si and 16 H, and one adsorbate on one side, which is 0.61 per nm².", "search": "The learned potential PET-MAD with D3 and another learned potential proposed poses from 240 starts and 48 further moves. DFT took a few steps in 10 trials, and went on to relax 4. The search was for the whole molecule, and didn't look for its reactions, whose products may lie much lower. Starts were put in contact, so a barrier may lie between the gas and a structure here.", "known_errors": "Against 14 measured energies of small molecules on hydroxylated silica, r²SCAN+rVV10 failed our check. It missed them by 0.51 eV on average (95% of their mean), mostly binding too strongly, and changes between like cases by 0.30 eV (326%). The other methods' errors in the energies were 83% in rev-vdW-DF2, 78% in RPBE-D3, 101% in HSE06-D3 and 93% in ωB97M-V. All but one of those cases set a powder against the best site of a small patch of glass, which has deep hollows and strained Si. They leave out additions across a Si–O bond, by a rule made after the first results. On quartz, the one crystal, r²SCAN+rVV10's error was 5%. None of those adsorbates had In. In 76 adsorptions of molecules on silicon and, less often, its oxide and nitride, mostly weak ones, the mean differences from our values corrected to CCSD(T) were 8% (0.05 eV) for r²SCAN+rVV10, 10% for rev-vdW-DF2, 12% for ωB97M-V, 15% for RPBE-D3 and 17% for HSE06-D3. In 70 random cases, two searches that were at least as thorough as this one differed by over 0.05 eV in five (by up to 1.2 eV, or about 50%), and in a sixth only one of them found a minimum with the molecule whole. So a lower structure is missed in a few per cent or more. In 25 cases, 1.3 to 2 times the area moved the energy by 0.02 eV on average (1%), and 0.19 at most. In 27 cases on nine crystalline faces, a slab half as thick again moved it by 0.01 eV on average (1%) and 0.08 at most, but on rutile TiO₂(110) the thickness moved it by up to 0.3 eV (12%).", "adsorption_energy_eV": {"r²SCAN+rVV10": -1.04, "rev-vdW-DF2": -0.86, "RPBE-D3": -0.8, "HSE06-D3": -1.06, "ωB97M-V": -1.04}, "agreement": "The 5 functionals agree on the sign. They span 0.26 eV, or 25% of r²SCAN+rVV10's value.", "log10_of_the_desorption_rate_per_s": {"about": "Only an estimate, which takes the binding energy for the barrier. Its prefactor of 1e16 per second is assumed, and could be off by two or three powers of ten. Each 0.1 eV of error in the energy is about another, and r²SCAN+rVV10 mostly binds too strongly, so the true rate is probably higher, and may lie outside the range. A reaction may come first.", "150 °C": {"r²SCAN+rVV10": 4, "range_over_the_functionals": [3, 6]}, "300 °C": {"r²SCAN+rVV10": 7, "range_over_the_functionals": [7, 9]}}, "in_r²SCAN+rVV10": {"geometry": {"about": "A bond here is a distance within 0.4 Å of the sum of two covalent radii, or 0.3 Å with H.", "binding": "Its In is bonded to 1 O of the surface.", "bonds_to_the_surface": {"adsorbate In (which had bonds to 3 C) to surface O (which had bonds to 1 H and 1 Si)": {"ang": [2.4], "bond_index_ICOBI": [0.23]}}, "height_of_its_lowest_C_over_the_outermost_O_ang": 1.35, "its_most_changed_bonds_free_and_adsorbed_ang": {"In–C": [[2.185, 2.211], [2.185, 2.195], [2.185, 2.189]]}, "angles_free_and_adsorbed_deg": {"at its bonded In": [[120.0, 120.0, 120.0], [117.2, 117.5, 124.9]]}, "largest_move_in_the_slab_but_for_H_ang": {"O": 0.35}, "shortest_distance_to_its_periodic_images_ang": 6.26}, "parts_of_the_energy_eV": {"straining_the_slab": 0.15, "straining_the_adsorbate": 0.07, "between_its_periodic_images_without_the_slab": 0.0, "joining_the_two_in_those_shapes": -1.26}, "rVV10's_term_within_the_whole_eV": -0.45, "bader_charges_e": {"net_on_the_adsorbate's_atoms": 0.01, "at_its_closest_bonds_before_and_after": {"adsorbate In (which had bonds to 3 C)": [1.18, 1.26], "surface O (which had bonds to 1 H and 1 Si)": [-1.45, -1.46]}}, "dipole_of_the_free_adsorbate_debye": 0.01, "shift_of_the_vacuum_level_on_adsorption_eV": -0.02, "structure": {"about": "In Å, from the slab's nearest atom, with z along the outward normal.", "cell_ang": [[12.857, 0.0, 0.0], [-2.052, 12.692, 0.0], [0.0, 0.0, 32.0]], "adsorbate": ["In 3.42 -2.22 1.59", "C 2.53 0.66 0.75", "C 1.90 -0.68 1.14", "H 1.80 1.45 0.55", "H 3.15 0.57 -0.14", "H 3.19 1.03 1.54", "H 1.35 -1.14 0.31", "H 1.21 -0.58 1.98", "C 1.37 -4.59 1.69", "C 2.69 -4.16 2.32", "H 1.48 -4.77 0.61", "H 0.98 -5.53 2.11", "H 0.59 -3.84 1.84", "H 3.46 -4.92 2.14", "H 2.58 -4.10 3.41", "C 6.42 -2.63 0.80", "C 5.53 -1.62 1.52", "H 6.41 -3.61 1.28", "H 6.11 -2.78 -0.24", "H 7.47 -2.31 0.77", "H 5.57 -0.65 1.02", "H 5.88 -1.46 2.54"], "nearest_atoms_of_the_slab": ["H 0.00 0.00 0.00", "H -0.06 -3.64 -0.16", "H 3.29 -4.00 -0.73", "O 3.30 -3.03 -0.67", "O 0.91 2.09 -1.92", "O -0.69 0.46 -0.51", "O 2.07 -1.36 -2.35", "O 5.75 -4.49 -2.39", "O 4.65 -1.16 -1.95", "O -0.35 -3.11 -0.91", "O 3.51 -6.14 -0.99", "O 3.44 2.22 -2.62", "O 6.71 -6.08 -0.61", "H 4.40 -6.20 -0.61", "O 7.18 -0.98 -2.63", "O 8.34 -4.36 -1.93", "O 8.97 0.05 -0.92", "Si 7.08 -5.35 -2.02", "O 0.38 -5.16 -2.45", "Si 3.42 -2.19 -2.07", "Si -0.34 1.07 -1.96", "O 5.22 3.29 -0.93", "Si 4.99 2.58 -2.38", "H 9.86 -0.02 -0.55", "O 5.81 1.20 -2.48", "Si 5.71 -0.36 -2.88", "Si 1.98 2.85 -2.87", "Si -0.49 -3.80 -2.37"]}}, "orbital_levels_from_the_vacuum_eV": {"about": "A thin slab's edges differ from a thick crystal's, and may be those of either face. An empty level within 1.2 eV of the vacuum is left out.", "r²SCAN+rVV10": {"clean_slab_over_the_whole_zone": {"highest_filled": -8.31, "lowest_empty": -1.59}, "free_adsorbate": {"highest_filled": -5.48, "lowest_empty": -1.36}, "with_the_adsorbate_on_the_mesh": {"highest_filled": -5.3, "lowest_empty": -1.53, "shares_of_those_on_the_adsorbate": [0.97, 0.09]}}, "HSE06": {"clean_slab_over_the_whole_zone": {"highest_filled": -9.17, "lowest_empty": -1.4}, "free_adsorbate": {"highest_filled": -6.04, "lowest_empty": -1.26}, "with_the_adsorbate_on_the_mesh": {"highest_filled": -5.82, "lowest_empty": -1.3, "shares_of_those_on_the_adsorbate": [0.98, 0.14]}}}, "runs_below": "They are those on the slab with its adsorbate, and any that ran out of memory. The references' had like inputs, and are left out with their warnings. The first steps were stopped after six on purpose, which the DFT code can call a failure.", "run_times": ["run in the DFT code that needed more memory, 3 runs: 48 to 135 s each on 8 vCPUs (AMD EPYC).", "relaxations with a learned potential, and not DFT (134 atoms): 42 s on one shared H100.", "search for poses with the learned potential PET-MAD-S 1.6.0 and D3 (134 atoms): 2,078 s on 16 vCPUs (AMD EPYC).", "r²SCAN+rVV10 first steps from several poses in the DFT code, 3 runs (134 atoms): 351 to 608 s each on 8 vCPUs (AMD EPYC, Intel Xeon).", "r²SCAN+rVV10 relaxation, 4 runs (134 atoms): 57 to 1,040 s each on 8 vCPUs (AMD EPYC, Intel Xeon).", "r²SCAN+rVV10 single point, 2 runs (134 atoms): 97 to 160 s each on 16 vCPUs (AMD EPYC).", "rev-vdW-DF2 and RPBE single points (134 atoms): 61 s on 8 vCPUs (AMD EPYC).", "HSE06 single point (134 atoms): 19 s on one H200.", "ωB97M-V single point (134 atoms): 27 s on one H200."]}